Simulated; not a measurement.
{"formula": "Ca2LuNbO6", "space_group": "P2_1/c", "property": "electric field gradients and quadrupole couplings", "method": {"name": "r²SCAN", "program": "dft", "known_error": "In our tests on 74 crystals, 83 quadrupole couplings of various elements lay typically 10% from the measured ones, and within 25% four times in five, though small ones can be far off."}, "notes": ["The gradients are for atoms at rest. Vzz is the tensor's principal value of largest size. A coupling is the size of eQVzz/h, for the isotope's tabulated quadrupole moment Q (Stone, IAEA, INDC(NDS)-0833, 2021). A site's number counts its element's sites in the structure's order.", "Spin–orbit coupling is left out, which can move the gradients at and beside Lu. In our tests it moved some heavy elements' by next to nothing, and Bi's in Bi₂Se₃ by over half.", "The remaining notes are on the crystal's structure and ground state.", "In a wide-gap oxide of Ti, V, Nb, Ta, Mo or W, the gap in r²SCAN is typically 0 to 15% below the measured edge of absorption, by our tests."], "caution": "Some of these results are doubtful; see the notes after them.", "structure": {"cell": {"a": 5.552, "b": 5.766, "c": 9.719, "beta": 124.76}, "sites": [["Ca", "4e", 0.2623, 0.054, 0.7477], ["Lu", "2a", 0, 0, 0], ["Nb", "2d", 0.5, 0, 0.5], ["O", "4e", 0.1546, 0.0432, 0.2634], ["O", "4e", 0.2637, 0.6876, 0.0538], ["O", "4e", 0.3785, 0.213, 0.0617]], "relaxed_in": "r²SCAN", "starting_structure": "a calculated one from the Open Quantum Materials Database"}, "values": {"sites": {"Ca": {"Vzz_1e21_V_per_m2": -2.56, "asymmetry": 0.48, "isotope": "43Ca", "quadrupole_coupling_size_MHz": 2.52, "highest_NQR_line_MHz": 0.528}, "Lu": {"Vzz_1e21_V_per_m2": 5.48, "asymmetry": 0.66, "isotope": "175Lu", "quadrupole_coupling_size_MHz": 462, "highest_NQR_line_MHz": 94.6}, "Nb": {"Vzz_1e21_V_per_m2": 2.2, "asymmetry": 1.0, "isotope": "93Nb", "quadrupole_coupling_size_MHz": 17.0, "highest_NQR_line_MHz": 2.59}, "O1": {"Vzz_1e21_V_per_m2": -0.53, "asymmetry": 0.53, "isotope": "17O", "quadrupole_coupling_size_MHz": 0.329, "highest_NQR_line_MHz": 0.094}, "O2": {"Vzz_1e21_V_per_m2": 1.29, "asymmetry": 0.34, "isotope": "17O", "quadrupole_coupling_size_MHz": 0.798, "highest_NQR_line_MHz": 0.234}, "O3": {"Vzz_1e21_V_per_m2": -1.17, "asymmetry": 0.85, "isotope": "17O", "quadrupole_coupling_size_MHz": 0.723, "highest_NQR_line_MHz": 0.196}}}, "ground_state": {"method": "r²SCAN", "program": "dft", "energy_above_hull_meV_per_atom": 0, "magnetic_order": "none"}, "notes_on_the_results": {"notes": ["By Löwdin's projections, Nb's d orbitals hold 3.04 electrons, and dxy + dx²−y² − (dxz + dyz)/2 − dz² is +0.02, with z along the axis of Vzz. These counts move charge from anions to cations, so they compare only between sites with like neighbours, and to about 0.03 electron. A positive imbalance makes Vzz more positive, but uneven p orbitals, which aren't counted, often outweigh it.", "Where the asymmetry is near 1, Vzz's sign and axis say little.", "The remaining notes are on the crystal's structure and ground state.", "Learned potentials relaxed some other structures of this formula and put them higher, and DFT didn't calculate them, so one may still be lower."]}, "run_times": {"this_property": ["r²SCAN single point with electric field gradients (20 atoms, 150 k-points): 10 s on 16 vCPUs (AMD EPYC).", "r²SCAN single point (20 atoms, 150 k-points): 16 s on 16 vCPUs (AMD EPYC).", "Together these used 6.9 vCPU-minutes."]}}